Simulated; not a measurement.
{"formula": "FeRh2Se4", "space_group": "Cm", "property": "magnetic moments under pressure", "method": {"name": "r²SCAN, from cells of slightly less and more volume with the shape and atoms relaxed, at 0 K", "program": "dft", "known_error": "In our tests of r²SCAN on three strongly magnetic metals, the net moment's fall with pressure was within 12% of the measured one in two of them, but three times too small in YFe₂, and in 29 crystals whose d ln m/d ln V was 1 or more, another meta-GGA found no magnetic order in half, and typically differed by a factor of two in the rest."}, "notes": ["The remaining notes are on the crystal's structure and ground state.", "Without a U, r²SCAN can turn an insulating sulfide or selenide with moments into a metal, as r²SCAN did GaV₄S₈ in our tests, though most such metals had no gap in HSE06 either.", "r²SCAN can give a metal moments that are too large, or that the real one lacks, and can choose the wrong order."], "caution": "The crystal's structure or ground state is in some doubt; see the notes after the results.", "values": {"log_moment_slope_with_log_volume": 0.44, "hydrostatic_bulk_modulus_GPa": 91.7}, "structure": {"cell": {"a": 12.651, "b": 3.647, "c": 6.238, "beta": 116.89}, "sites": [["Fe", "2a", 0, 0, 0], ["Rh", "2a", 0.253, 0, 0.3219], ["Rh", "2a", 0.528, 0, 0.6151], ["Se", "2a", 0.1533, 0, 0.8626], ["Se", "2a", 0.3759, 0, 0.764], ["Se", "2a", 0.6255, 0, 0.3388], ["Se", "2a", 0.8975, 0, 0.3013]], "relaxed_in": "r²SCAN", "starting_structure": "a calculated one from the Alexandria database"}, "ground_state": {"method": "r²SCAN", "program": "dft", "energy_above_hull_meV_per_atom": 45, "magnetic_order": "antiferromagnetic"}, "notes_on_the_results": {"notes": ["With 2% less and more volume (steps of 0.02 in ln V), and the shape and atoms relaxed, in the same magnetic order, the pressure changes by +1.94 and −1.73 GPa, which is a bulk modulus of 91.7 GPa. Each 1% of volume changes a by 0.39%, b by 0.28% and c by 0.41%, and the angles too.", "The integral of the spin density's size, which is 0.53 μB per atom, changes by −0.92% when squeezed and by +0.85% when stretched, so d ln m/d ln V is 0.44.", "The remaining notes are on the crystal's structure and ground state.", "In its magnetic order, a distortion shifts atoms by up to 0.02 Å, which is averaged out in the structure that is given."]}, "run_times": {"this_property": ["r²SCAN relaxation in a fixed cell, 9 runs (14 atoms, 384 k-points, spin-polarised): from 2.4 min (4 steps) to 7.4 min (5 steps) on 16 vCPUs, summing to 51 min."]}}